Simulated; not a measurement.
{"formula": "MnCuGa", "space_group": "P-62m", "property": "relaxed structure and formation energy", "method": {"name": "r²SCAN", "program": "dft", "known_error": "On magnetic metals in our tests, it missed measured formation enthalpies by 0.08 eV per atom and volumes by 2% on average. Its competing phases and elements may have used any of our builds. Put on one zero, their energies agreed within 0.13 meV per atom in nine of ten, but about one magnetic run in fifty ended in another state."}, "notes": ["A learned potential took the relaxation's first steps, and DFT finished it. No distortion of lower symmetry was looked for, except any that an order of spins or orbitals brings, so the crystal may be unstable against one.", "The hull is built from a list of measured and predicted phases of these elements, in the same method. Most of those were relaxed by a learned potential and then loosely by DFT, which in a few left the potential's cell as it was.", "In our tests the cohesive energies of 22 transition metals missed by 0.4 eV per atom on average, and a compound carries its elements' errors in proportion.", "The states at the Fermi level are averaged over about 0.1 eV.", "A label such as Cu1 counts that element's sites, in the structure's order.", "The formation energy is relative to antiferromagnetic δ-Mn (lower in r²SCAN than its usual form), fcc Cu and α-Ga.", "r²SCAN can give a metal moments that are too large, or that the real one lacks, and can choose the wrong order.", "r²SCAN's large moments on Mn made several metals' volumes over 5% too large in our tests."], "caution": "Some of these results are doubtful; see the notes after them.", "values": {"formation_energy_eV_per_atom": -0.157, "energy_above_hull_meV_per_atom": 32, "cohesive_energy_eV_per_atom": 3.48, "band_gap_eV": 0.0, "states_at_fermi_level_per_eV_per_atom": 0.37, "unenhanced_sommerfeld_coefficient_mJ_per_K2_per_mol_of_atoms": 0.87, "density_g_per_cm3": 7.57, "volume_Å3_per_atom": 13.75, "magnetic_order": "antiferromagnetic", "kind_of_order_is_decided_in_this_method": true, "net_moment_μB_per_formula_unit": 0.0, "dimensions_of_bonding": 3, "is_polar": false, "nearest_neighbours_Å": {"Cu–Ga": 2.49, "Mn–Cu": 2.61}, "neighbours": {"Mn": "5 Cu (1 at 2.61 and 4 at 2.66 Å), 6 Ga (2 at 2.76 and 4 at 2.79 Å) and 2 Mn at 2.88 Å", "Cu1": "6 Ga at 2.54 Å, 3 Mn at 2.61 Å and 2 Cu at 2.88 Å", "Cu2": "3 Ga at 2.49 Å, 6 Mn at 2.66 Å and 2 Cu at 2.88 Å", "Ga": "4 Cu (2 at 2.49 and 2 at 2.54 Å), 6 Mn (2 at 2.76 and 4 at 2.79 Å) and 2 Ga at 2.88 Å [anticuboctahedron]"}, "lowest_mixture_of_other_formulas": [{"formula": "MnGa", "space_group": "P4/mmm", "share_of_atoms": 0.413, "formation_energy_eV_per_atom": -0.236, "structure_is_from": "the Materials Project"}, {"formula": "Mn2Cu3Ga", "space_group": "R-3m", "share_of_atoms": 0.381, "formation_energy_eV_per_atom": -0.174, "structure_is_from": "the Materials Project"}, {"formula": "Cu9Ga4", "space_group": "P-43m", "share_of_atoms": 0.206, "formation_energy_eV_per_atom": -0.118, "structure_is_from": "the Materials Project"}], "energy_above_that_mixture_meV_per_atom": 31}, "structure": {"cell": {"a": 7.045, "c": 2.88}, "sites": [["Mn", "3f", 0.3699, 0, 0], ["Cu", "1a", 0, 0, 0], ["Cu", "2d", "1/3", "2/3", 0.5], ["Ga", "3g", 0.7035, 0, 0.5]], "relaxed_in": "r²SCAN", "before_relaxation": {"source": "a calculated one from the Alexandria database", "space_group": "P-62m", "cell": {"a": 7.133, "c": 2.748}, "sites": [["Mn", "3f", 0.364, 0, 0], ["Cu", "1a", 0, 0, 0], ["Cu", "2d", "1/3", "2/3", 0.5], ["Ga", "3g", 0.6961, 0, 0.5]]}}, "notes_on_the_results": {"notes": ["The crystal lies 32 meV per atom above another structure of this formula, one from Alexandria in space group P6_3/mmc. That structure has a formation energy of −0.190 eV per atom and 13.6 Å³ per atom, and is listed with 6 atoms in its primitive cell. On its own mesh of k-points, that structure's gap is zero in r²SCAN.", "In its magnetic order, a distortion strains the crystal by up to 0.3% and shifts atoms by up to 0.02 Å, which is averaged out in the structure that is given."]}, "run_times": {"relaxation_and_ground_state": ["The learned potential PET-OMat, first guess at the structure, which DFT may not use (9 atoms): 8 s on 4 vCPUs (Intel Xeon).", "r²SCAN single point, 5 runs (9 atoms, spin-polarised): from 19 s (128 k-points) to 79 s (816 k-points) on 4 vCPUs (Intel Xeon), summing to 4.5 min.", "r²SCAN single point, 9 runs (spin-polarised): from 23 s (9 atoms, 504 k-points, light settings) to 1.8 min (18 atoms, 324 k-points, light settings) on 16 vCPUs (Intel Xeon), summing to 7.5 min.", "r²SCAN relaxation, 3 runs (spin-polarised): from 23 s (9 atoms, 378 k-points, 5 steps) to 56 s (18 atoms, 160 k-points, 6 steps) on 16 vCPUs (Intel Xeon), summing to 1.9 min.", "r²SCAN single point with band energies (18 atoms, 408 k-points, bands at 187 k-points, spin-polarised): 2.8 min on 16 vCPUs (Intel Xeon).", "Together these used 3.5 vCPU-hours."]}}